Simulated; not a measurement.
{"formula": "ZnRu(NH3)4(NO)(OH)Cl4", "space_group": "Cmc2_1", "property": "Bader charges", "method": {"name": "r²SCAN+rVV10, with Bader's analysis of the density", "program": "our DFT code", "known_error": "In our tests on over 100 crystals, our DFT code's and VASP's mean charges of an element differed by 0.01 e in the median, and by about 0.3 e at most, in perchlorates, where our DFT code's match a calculation with all the electrons."}, "notes": ["Sites are numbered by element in the order of the structure's list, and are given only where an element's atoms differ by 0.05 e or more.", "A Bader charge is not an oxidation state: in a salt it's usually smaller, and in an alloy it also counts how the atoms share the space.", "Our own script averages the atoms' charges, and gives any maximum of the density on a bond between two like atoms of a non-metal or metalloid to those atoms.", "The remaining notes are on the crystal's structure and ground state.", "In a crystal of molecules, the gap in r²SCAN+rVV10 was typically 35 to 45% narrower than by G₀W₀ in our tests."], "structure": {"cell": {"a": 7.823, "b": 16.209, "c": 9.168}, "sites": [["Zn", "4a", 0, 0.1164, -0.0047], ["Ru", "4a", 0, 0.3889, 0.1103], ["O", "4a", 0, 0.262, 0.3307], ["O", "4a", 0, 0.4825, 0.9724], ["N", "4a", 0, 0.3094, 0.2375], ["N", "8b", 0.1907, 0.4539, 0.2236], ["N", "8b", 0.1936, 0.3382, 0.9757], ["H", "4a", 0, 0.465, 0.5232], ["H", "8b", 0.1481, 0.4783, 0.3205], ["H", "8b", 0.1511, 0.3195, 0.8759], ["H", "8b", 0.2134, 0.1185, 0.458], ["H", "8b", 0.2057, 0.0827, 0.7445], ["H", "8b", 0.2497, 0.2878, 0.0225], ["H", "8b", 0.2335, 0.5022, 0.1621], ["Cl", "4a", 0, 0.0215, 0.4475], ["Cl", "4a", 0, 0.1852, 0.7758], ["Cl", "8b", 0.2511, 0.1468, 0.1024]], "relaxed_in": "r²SCAN+rVV10", "starting_structure": "a calculated one from the Materials Project"}, "values": {"mean_charges_e": {"Zn": 1.15, "Ru": 1.6, "O": -0.77, "N": -0.88, "H": 0.46, "Cl": -0.69}, "charges_of_unlike_sites_e": {"O1": -0.39, "O2": -1.15, "N1": 0.16, "N2": -1.15, "N3": -1.13, "H1": 0.57, "H2": 0.47, "H3": 0.44, "H4": 0.45, "H5": 0.44, "H6": 0.45, "H7": 0.44}, "mean_basin_volumes_Å3": {"Zn": 12.1, "Ru": 11.7, "O": 16.0, "N": 13.3, "H": 3.1, "Cl": 31.9}}, "ground_state": {"method": "r²SCAN+rVV10", "program": "our DFT code", "energy_above_hull_meV_per_atom": 45, "magnetic_order": "none"}, "run_times": {"this_property": ["Our DFT code, r²SCAN+rVV10 single point with Bader charges (52 atoms, 72 k-points): 61 s on 16 vCPUs (Intel Xeon)."]}}